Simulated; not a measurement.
{"formula": "Pd5AuSb", "space_group": "P4/mmm", "property": "electric field gradients and quadrupole couplings", "method": {"name": "r²SCAN", "program": "dft", "known_error": "In our tests on 74 crystals, 83 quadrupole couplings of various elements lay typically 10% from the measured ones, and within 25% four times in five, though small ones can be far off."}, "notes": ["Spin–orbit coupling is left out, which can move the gradients at and beside Au and Sb. In our tests it moved some heavy elements' by next to nothing, and Bi's in Bi₂Se₃ by over half."], "caution": "Some of these results are doubtful; see the notes after them.", "structure": {"cell": {"a": 4.015, "c": 7.398}, "sites": [["Pd", "1a", 0, 0, 0], ["Pd", "4i", 0, 0.5, 0.2703], ["Au", "1c", 0.5, 0.5, 0], ["Sb", "1b", 0, 0, 0.5]], "relaxed_in": "r²SCAN", "starting_structure": "a calculated one from the Alexandria database"}, "values": {"sites": null}, "ground_state": {"method": "r²SCAN", "program": "dft", "energy_above_hull_meV_per_atom": 37, "magnetic_order": "none"}, "notes_on_the_results": {"notes": ["The gradients are for atoms at rest. Vzz is the tensor's principal value of largest size, in 10²¹ V/m², and η its asymmetry. C_Q is the size of eQVzz/h, for ¹⁹⁷Au, which has spin 3/2 and Q = +547 mb (Stone, IAEA, INDC(NDS)-0833, 2021). A site's number counts its element's sites in the structure's order. None is given as a value, since a gradient at Au didn't settle.", "The gradient at Au didn't settle, since its Vzz of about +0.19 changes by 0.12 on a coarser mesh of k-points.", "Vzz at other sites: Pd1 −0.80, Pd2 −4.37, Sb −6.01.", "At another element's site that isn't called unsure, a coarser mesh of k-points may change the gradient by up to a quarter, or by 0.04 × 10²¹ V/m² where it is small."]}, "run_times": {"this_property": ["r²SCAN single point with electric field gradients (7 atoms, 3,200 k-points, 800 eV cutoff): 27 s on 16 vCPUs (AMD EPYC).", "r²SCAN single point with electric field gradients (7 atoms, 1,452 k-points, 800 eV cutoff): 40 s on 4 vCPUs (AMD EPYC).", "Together these used 9.9 vCPU-minutes."]}}